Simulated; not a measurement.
{"formula": "(N2H5)(H2PO4)", "space_group": "P2_12_12_1", "property": "refractive index and optical absorption", "method": {"name": "r²SCAN+rVV10 by independent particles, moved to HSE06's gap, without excitons, local fields, phonons or spin–orbit coupling", "program": "dft", "known_error": "In our tests on three crystals of molecules or rare-gas atoms the refractive index was 6 to 9% too high, partly because their relaxed cells are denser than the measured ones."}, "notes": ["The onsets rest on HSE06's gap, which is too narrow in such crystals, and leave out excitons, which lower a real edge and so take back much of that error, or reverse it. In our two tests, that gap lay 0.3 and 0.4 eV above the measured edge of absorption.", "The remaining notes are on the crystal's structure and ground state.", "In a crystal of molecules, the gap in r²SCAN+rVV10 was typically 35 to 45% narrower than by G₀W₀ in our tests."], "structure": {"cell": {"a": 5.577, "b": 7.738, "c": 10.419}, "sites": [["P", "4a", 0.0927, 0.1845, 0.1512], ["O", "4a", 0.1378, 0.0761, 0.2758], ["O", "4a", 0.1904, 0.6885, 0.3598], ["O", "4a", 0.1897, 0.3653, 0.1732], ["O", "4a", 0.2017, 0.0962, 0.0349], ["N", "4a", 0.0488, 0.6503, 0.9068], ["N", "4a", 0.0943, 0.3058, 0.5953], ["H", "4a", 0.0054, 0.9871, 0.2962], ["H", "4a", 0.02, 0.9077, 0.917], ["H", "4a", 0.0635, 0.0468, 0.5722], ["H", "4a", 0.1375, 0.6304, 0.8204], ["H", "4a", 0.1637, 0.3159, 0.6856], ["H", "4a", 0.1798, 0.6631, 0.9798], ["H", "4a", 0.2452, 0.7739, 0.429]], "relaxed_in": "r²SCAN+rVV10", "starting_structure": "a measured one from the Crystallography Open Database"}, "values": {"refractive_index_at_long_wavelengths": 1.55, "electronic_permittivity": 2.41, "refractive_index_at_589_nm": 1.56, "refractive_index_at_589_nm_by_polarisation": {"along a": 1.56, "along b": 1.57, "along c": 1.56}, "birefringence_at_long_wavelengths": 0.01, "birefringence_at_589_nm": 0.01, "abbe_number": 86, "onset_of_direct_absorption_at_1_per_μm_eV": 8.03, "onset_above_band_gap_eV": 0.56, "onset_of_direct_absorption_at_10_per_μm_eV": 9.13, "direct_absorption_at_589_nm_per_μm": 0, "efficiency_of_an_ideal_solar_cell_0.5_μm_thick_by_direct_absorption_percent": 0.0}, "ground_state": {"method": "r²SCAN+rVV10", "program": "dft", "energy_above_hull_meV_per_atom": 106, "magnetic_order": "none"}, "notes_on_the_results": {"notes": ["Every transition is moved up by 1.32 eV, which makes the least direct gap 7.48 eV, as in HSE06. That is also its band gap, to within 0.02 eV.", "The transition across r²SCAN+rVV10's least direct gap, at Γ, is forbidden or nearly so: its Kane energy 2|p|²/m is under 0.01 eV. The first transition at that point whose mean Kane energy is 1 eV or more lies 1.36 eV higher.", "Direct absorption that is under 1 per μm, but can still matter in a thick piece, begins at the least direct gap of 7.48 eV.", "Some polarisation reaches 1 per μm at 7.87 eV, and at 8.16 eV all of them do, a spread of 0.29 eV. By axis, it is first reached at 8.13 eV along a, 7.87 eV along b and 8.16 eV along c.", "Up to 14 eV, the mean ε₂, smoothed by 0.1 eV, has peaks of 2.3 at 11.9 eV and 2.6 at 13.8 eV."]}, "run_times": {"this_property": ["HSE06 single point with band energies (56 atoms, 18 k-points, bands at 7 k-points): 38 s on 16 vCPUs (AMD EPYC).", "r²SCAN+rVV10 single point with independent-particle optics (56 atoms, 54 k-points, 219 bands, k·p interpolation between the k-points): 39 s on 16 vCPUs (AMD EPYC).", "r²SCAN+rVV10 single point with independent-particle optics (56 atoms, 54 k-points, 1 k-point for the optics, 90 empty bands): 29 s on 16 vCPUs (AMD EPYC).", "Together these used 28 vCPU-minutes."]}}